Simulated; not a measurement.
{"formula": "Y2GeO5", "space_group": "Pnma", "property": "Seebeck coefficient against doping and temperature", "of": {"carriers": "holes"}, "method": {"name": "Boltzmann equation at a constant relaxation time, on HSE06's bands with spin–orbit coupling, as our own script fitted them to its levels and r²SCAN's", "program": "The DFT code and BoltzTraP2 26.3.1", "known_error": "In our only tests with gaps over 1 eV in r²SCAN, on three oxides and TiCoSb, whose gaps reach 2.2 eV, it fell short of all 14 measured coefficients, typically by a third. Our checks add no k-points between the lines that a note describes, so a value can occasionally be off by several times what they show, above all where many bands cross near an edge, as in a supercell."}, "notes": ["Each mass is that of one parabolic band with as many holes and the same conductivity or Seebeck coefficient.", "While one sign of carrier conducts, the coefficient depends on how the relaxation time changes with energy, and not on its length. The second set of values has scattering in proportion to the density of states, which in doped crystals missed measurements by more, nearly always falling short, and sometimes had the wrong sign.", "Doping only moves the Fermi level in the static crystal's bands, which is crude at 10²¹ per cm³. Phonon drag and polarons are left out, and whether the crystal can be so doped or so heated isn't calculated.", "The remaining notes are on the crystal's structure and ground state.", "The gap in r²SCAN is typically 20 to 30% too narrow, by our tests."], "caution": "Some of these results are doubtful; see the notes after them.", "values": {"net_doping_per_cm3": [1e+18, 1e+19, 1e+20, 1e+21], "seebeck_coefficient_microvolt_per_K": {"300 K": [767, 568, 370, 168], "600 K": [799, 600, 402, 198], "900 K": [814, 616, 417, 214]}, "seebeck_coefficient_with_scattering_by_density_of_states_microvolt_per_K": {"300 K": [787, 589, 391, 196], "600 K": [821, 623, 424, 220], "900 K": [827, 628, 429, 224]}, "seebeck_coefficient_by_axis_microvolt_per_K": {"a": {"300 K": [null, null, null, null], "600 K": [null, null, null, null], "900 K": [null, null, null, null]}, "b": {"300 K": [766, 568, 369, 168], "600 K": [801, 602, 404, 201], "900 K": [816, 618, 419, 216]}, "c": {"300 K": [769, 570, 372, 169], "600 K": [796, 597, 398, 194], "900 K": [810, 612, 413, 210]}}, "conductivity_over_relaxation_time_1e18_per_ohm_m_s": {"300 K": [0.01, 0.1, 1.0, 9.8], "600 K": [0.0091, 0.091, 0.91, 8.8], "900 K": [0.0081, 0.081, 0.81, 7.8]}, "conductivity_over_relaxation_time_by_axis_1e18_per_ohm_m_s": {"a": {"300 K": [null, null, null, null], "600 K": [null, null, null, null], "900 K": [null, null, null, null]}, "b": {"300 K": [0.019, 0.19, 1.9, 19], "600 K": [0.018, 0.18, 1.8, 17], "900 K": [0.016, 0.16, 1.6, 15]}, "c": {"300 K": [0.011, 0.11, 1.1, 10], "600 K": [0.0095, 0.095, 0.95, 9.2], "900 K": [0.0083, 0.083, 0.83, 8.0]}}, "fermi_level_below_the_valence_band_top_eV": {"300 K": [-0.18, -0.12, -0.06, 0.01], "600 K": [-0.39, -0.27, -0.15, -0.02], "900 K": [-0.61, -0.44, -0.26, -0.06]}, "conductivity_mass_in_electron_masses": {"300 K": [2.8, 2.8, 2.8, 2.9], "600 K": [3.1, 3.1, 3.1, 3.2], "900 K": [3.5, 3.5, 3.5, 3.6]}, "seebeck_mass_in_electron_masses": {"300 K": [8.3, 8.3, 8.2, 7.2], "600 K": [5.3, 5.3, 5.3, 4.7], "900 K": [4.0, 4.0, 4.0, 3.6]}, "highest_power_factor_over_relaxation_time_1e10_W_per_m_K2_s": {"300 K": 28, "600 K": 35, "900 K": 36}, "doping_at_that_power_factor_per_cm3": {"300 K": 9e+20, "600 K": 1e+21, "900 K": 1e+21}, "seebeck_coefficient_at_that_power_factor_microvolt_per_K": {"300 K": 182, "600 K": 198, "900 K": 214}, "gap_of_these_bands_eV": 5.41}, "structure": {"cell": {"a": 10.272, "b": 3.696, "c": 11.009}, "sites": [["Y", "4c", 0.107, 0.25, 0.2189], ["Y", "4c", 0.1365, 0.25, 0.5552], ["Ge", "4c", 0.1781, 0.25, 0.877], ["O", "4c", 0.0123, 0.25, 0.8437], ["O", "4c", 0.224, 0.25, 0.0352], ["O", "4c", 0.2609, 0.25, 0.7305], ["O", "4c", 0.2689, 0.25, 0.3794], ["O", "4c", 0.4918, 0.25, 0.1049]], "relaxed_in": "r²SCAN", "starting_structure": "a calculated one from the Alexandria database"}, "ground_state": {"method": "r²SCAN", "program": "dft", "energy_above_hull_meV_per_atom": 0, "magnetic_order": "none"}, "notes_on_the_results": {"notes": ["The bands are r²SCAN's, corrected by a fit to HSE06's own levels at 38 k-points. Near the edges the fit misses a point that is left out of it by about 4 meV, on average.", "The bands have a gap of 5.41 eV, against a gap of 4.29 eV in r²SCAN with spin–orbit coupling.", "Within 0.3 eV of their top, the valence bands have maxima at a point near k = (0.28, 0.39, 0) (2 valleys), at a point near k = (0.5, 0.37, 0) (2 valleys) and at the zone-boundary point k = (0.5, 0.5, 0.5) (one valley, shared by 2 bands, 0.03 eV lower). Here k is in the reciprocal axes of the conventional cell. Valleys with a barrier of under 15 meV between them count as one. Where two bands cross, the interpolation can make the crossing look like a valley.", "The sums count the calculated bands' states within 1.2 eV of the band edges, with BoltzTraP2's limit on the Fermi function's argument (fd._FD_XMAX) set to 60. For the second set, our script finds the mean squared velocity at each energy in bins of 0.005 meV, on up to eight randomly shifted k-meshes.", "BoltzTraP2 interpolated the bands from 648 k-points that symmetry leaves distinct, and misses further points near the edges by about 1 meV. The crystal's lattice planes lie up to 11.0 Å apart, so each k-point near a band edge was put on a line of 16 across the zone, at right angles to those planes. As a check, the sums were repeated with lines of half as many, and with a Fourier series that is smoother from one line to the next, each time with other random shifts. That changes the given tables of Seebeck coefficients and conductivities by 5% or less, with a coefficient's size taken as at least 86 μV/K and at most 500. Any that it changes by over 5%, or doesn't give, is null, as is an axis's coefficient wherever its conductivity is. So is any mass or power factor that rests on one, or itself changes by over 10%, or whose best doping isn't settled. The values along an axis are null wherever it conducts under 2% as well as the best, since the fit's errors of a few meV can exceed the bands' own dispersion along it.", "The values without an axis are for grains of all orientations side by side. It can conduct under 5% as well along a as it does at best, so the coefficient there is of little use.", "The highest power factor is sought among the dopings of 10¹⁷ to 10²¹ per cm³ that give the coefficient the carriers' own sign, and leave the Fermi level within 0.5 eV of the gap. At 600 and 900 K it is still rising at one of those limits."]}, "run_times": {"this_property": ["r²SCAN+SOC single point with band energies, 7 runs (32 atoms, 24 k-points): from 13 s (bands at 4 k-points) to 2.5 min (bands at 61 k-points) on 16 vCPUs, summing to 7.9 min.", "Gaussian-process model of a hybrid's correction to the bands, 3 runs: 2 s each on 4 vCPUs (AMD EPYC), summing to 6 s.", "HSE06+SOC single point with band energies, 5 runs (32 atoms, 12 k-points, bands at 6 k-points, light settings): 2.6 to 3.6 min each on 32 vCPUs (Intel Xeon), summing to 16 min.", "r²SCAN+SOC single point with band energies, 8 runs (32 atoms, 24 k-points, bands at 61 k-points): 1.9 to 6.0 min each on 16 vCPUs (Intel Xeon), summing to 24 min.", "BoltzTraP2, band interpolation and Boltzmann transport, 3 runs (32 atoms, 22 bands): from 20 s to 21 s (both of those: 648 irreducible k-points) on 4 vCPUs (Intel Xeon), summing to 62 s.", "BoltzTraP2, band interpolation and search for valleys (32 atoms, 22 bands, 166 irreducible k-points): 3 s on 4 vCPUs (Intel Xeon).", "Together these used 17 vCPU-hours."]}}